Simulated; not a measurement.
{"formula": "Ta2Pd9Cu", "space_group": "P4/mmm", "property": "optical response and colour of a metal", "method": {"name": "r²SCAN", "program": "dft", "known_error": "In our tests on 21 metals, its reflectance near 633 nm missed the measured one by 4 percentage points in the median, but by 19 to 28 in copper, TiN and AuAl₂, and in an earlier test by 38 in VN."}, "notes": ["The spectrum is that of independent particles, without local fields or spin–orbit coupling. The free electrons' damping isn't calculated, but taken as 0.1 eV. The transitions between bands are smeared by 0.1 eV, and their lifetimes, which would smooth peaks and dips, are left out.", "A reflectance is a flat surface's at normal incidence, and the colour is that of its mirror reflection in daylight. They and ε are means over polarisations. The film is free-standing and has that mean ε, and the sunlight is AM1.5G. The sphere is far smaller than the wavelength, and a value for a range is a mean over photon energy.", "The lowest plasmon is taken as the first energy at which ε₁ rises through zero with an ε₂ under 2, or under 5 if that zero is sharp. The strongest peak of energy loss can lie far higher. Over 8 eV ε₁ often grazes zero, so the plasmon can be many eV wide, and another zero could have counted. Its energy hasn't been tested against measurement."], "values": {"unscreened_plasma_energy_of_free_electrons_eV": 2.99, "least_unscreened_plasma_energy_over_polarisations_eV": 2.17, "polarisation_of_plasmon_and_onset": "across c", "lowest_plasmon_eV": 9.17, "interband_onset_eV": null, "reflectance_percent": {"450 nm": 61, "550 nm": 62, "633 nm": 62, "650 nm": 62}, "permittivity_at_633_nm": {"ε1": 9.4, "ε2": 41}, "interband_ε2": {"0.5 eV": 15, "0.75 eV": 14, "1 eV": 31, "1.25 eV": 39, "1.5 eV": 40, "2 eV": 41, "3 eV": 23, "5 eV": 6.9}, "colour_CIELAB": {"L*": 83, "a*": 0, "b*": 2, "C*": 2}, "sunlight_absorbed_by_an_opaque_piece_percent": 40, "daylight_through_a_10_nm_film_percent": 11, "width_of_hyperbolic_range_eV": 0.0, "absorption_of_a_small_sphere_in_water_um2_per_um3": {"400 to 700 nm": 8.8, "700 to 1350 nm": 2.3}, "mean_interband_ε2_from_800_to_2500_nm": 28}, "structure": {"cell": {"a": 3.915, "c": 11.672}, "sites": [["Ta", "2g", 0, 0, 0.322], ["Pd", "1c", 0.5, 0.5, 0], ["Pd", "2e", 0, 0.5, 0.5], ["Pd", "2h", 0.5, 0.5, 0.3352], ["Pd", "4i", 0, 0.5, 0.1681], ["Cu", "1a", 0, 0, 0]], "relaxed_in": "r²SCAN", "starting_structure": "a calculated one from the Alexandria database"}, "ground_state": {"method": "r²SCAN", "program": "dft", "energy_above_hull_meV_per_atom": 1, "magnetic_order": "none"}, "notes_on_the_results": {"notes": ["The free electrons' plasma energy is 2.99 eV (3.3 across c and 2.2 along c). The plasmon is given for light polarised across c, where the crystal conducts best. That polarisation's ε₁ first rises through zero at 0.52 eV, but with an ε₂ of 21 that is too damped to count as a plasmon. The lowest zero that is sharp, or has little loss, is the plasmon at 9.17 eV.", "Up to 8 eV, the mean ε₂ of the transitions between bands has a local peak of 42 at 1.7 eV. For light polarised across c, the ε₂ of the transitions between bands is already over 1 at 0.3 eV, the lowest energy that is looked at, so no onset is given. A clear window, in which it stays under 1 just above the plasmon, is looked for only where the plasmon lies under 5 eV.", "The absorption of a small sphere of it in water has no strong, clear peak between 0.5 and 5 eV, but rises to 74 μm² per μm³ by 5 eV. The sphere's plasmon needs ε₁ near −3.5 and a small ε₂.", "From 0.33 eV to 0.52 eV, ε₁ is negative for one polarisation and positive for another, and that is the widest of several such stretches. But to count as hyperbolic it has to be larger in size than ε₂ in both, and no such range is 0.05 eV wide. Within that stretch it comes nearest at 0.44 eV, where ε is −16 + 27i across c and 16 + 24i along c."]}, "run_times": {"this_property": ["r²SCAN single point with independent-particle optics (12 atoms, 324 k-points, 162-point k-mesh for the optics, 214 bands, k·p interpolation between the k-points): 2.8 min on 4 vCPUs (AMD EPYC)."]}}